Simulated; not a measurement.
{"layers_of": "cod", "formula": "C8H12", "series": "Only the coverage changes.", "abbreviations": {"cod": "1,5-cyclooctadiene, C8H12"}, "face": "IrAl(110)", "about": "Part of a network of reactions for the thermal atomic layer deposition of IrAl on itself. The slab was cut from the crystal at rev-vdW-DF2's lattice (a = 3.006 Å), and is 6.5 Å thick, with its lowest 50% of atoms held and Al and Ir outermost. In rev-vdW-DF2 it had the lowest surface energy, by only 1 to 3%, of 8 endings of 5 low-index faces that aren't polar, each in its smallest cell, at chemical potentials midway between those of the film's equilibria with its two neighbouring solids. In rev-vdW-DF2's tests of this slab with Cl, CO and an adatom, a finer k-mesh than the energies' moved an energy of adsorption by up to 0.04 eV (2.2%), a wider cell (where the site was the same) by 0.02 eV (1.0%), and more held layers by 0.08 eV (4.1%), where the percentages are of those energies' mean size.", "method": "Plane-wave PAW DFT in our DFT code. rev-vdW-DF2 made the structures and vibrations, from starts that learned potentials proposed, and r²SCAN+rVV10, optB88-vdW and RPBE are single points on those structures. optB88-vdW is close kin to rev-vdW-DF2, so their agreement shows little. RPBE has no dispersion, so it binds large fragments too weakly, to the slab and to each other. A star marks what is adsorbed. Energies are electronic, with no zero-point energy unless they say so. PET-MAD ran with D3 dispersion. The slab is Al56Ir56, with its lowest 56 atoms held, in a cell of 1.79 nm² by 27.5 Å, with a dipole correction. Its k-mesh is 2×2 shifted for structures and 2×2 shifted for energies, which are extrapolated from a Gaussian smearing of 0.2 eV. Each energy had a search for lower electronic states. rev-vdW-DF2's also tested for a magnet, and the other methods have spin only where it found one. Each layer is the lowest that was found with every copy whole and touching the slab, and with no atom of the slab over about 1.8 Å from its site. It has to repeat with the cell, so an order that doesn't fit is missed. Copies may not come within bonding distance, of about 1.25 single bonds, except by metal, Si or B atoms, or as bare P. Nothing here tests a layer against breaking up, or against a compound of the film. The cell holds only a few copies, and some counts can't pack evenly in it. So where the binding jumps, and by how much, depends on the cell as well as on the ligand. ", "known_errors": ["Against 9 binding energies of H, O and small molecules on Ru, Rh and Ir, derived from measurements, the mean absolute error was 0.33 eV (29% of the mean size) in rev-vdW-DF2, 0.49 (43%) in r²SCAN+rVV10, 0.33 (29%) in optB88-vdW and 0.29 (25%) in RPBE. In rev-vdW-DF2, all of them were too strong. RPBE's error is mostly that of NH₃ and two alkanes, which it binds too weakly or not at all. In rev-vdW-DF2, 7 differences between them of over 0.2 eV (0.61 on average) were 25% off, and 100% had the right sign. So rev-vdW-DF2 missed our pass mark (0.2 eV and 25%, with differences under 50% off and 85% right in sign). Trends between faces are barely tested. No measured case had a halogen, a precursor or a large ligand, or was on Mo or a compound.", "Against the 7 densest layers seen in vacuum on Ru and Rh, the mean absolute error was 0.10 of a layer (17% of the mean size) in rev-vdW-DF2, 0.14 (23%) in r²SCAN+rVV10, 0.10 (17%) in optB88-vdW and 0.08 (14%) in RPBE. Ours end where one more molecule binds by under 30 kT, partly at assumed temperatures, and Cl's and Br's were 56% and 31% too dense in rev-vdW-DF2, though slow sticking may limit the measured ones. Against 2 measured falls of binding with coverage on Ru, the mean absolute error was 0.18 eV (41% of the mean size) in rev-vdW-DF2, 0.15 (34%) in r²SCAN+rVV10, 0.18 (40%) in optB88-vdW and 0.07 (16%) in RPBE. So rev-vdW-DF2 met our pass mark (20% in the layers, and 0.2 eV and 50% in the falls). No measured case was of a large ligand, or on Mo or a compound.", "For 42 random fragments and faces, a search twice as long from another seed differed by 0.010 eV a copy on average over 216 counts (4% of their mean change with coverage), and 0.24 at worst, where no atom of the slab had moved by over 0.8 Å. Where one had, it was 0.037 eV a copy on average over 69 counts (11% of their mean change with coverage), and 0.23 at worst.", "In 54 random cases with no spin in the narrower cells, VASP's r²SCAN+rVV10 gave the changes in a copy's mean energy with coverage within 0.011 eV of this program's on average (2.4% of their mean size), and 0.05 eV at worst."], "search": "At each count the learned potential PET-MAD began 48 to 96 relaxations, of ordered and random arrangements and of changes to the lowest. Another learned potential also ranked the lowest, with short anneals. DFT relaxed up to 4 of each count, and a lower one may exist.", "reaction": "cod(g) → cod*", "how_to_read": "A further copy's energy is the mean for those added since the row before. Structures have z from the clean slab's highest atom, and leave out H. Distances between copies leave out H.", "clean_face_in_rev-vdW-DF2": {"sides_Å": [[14.73, 0.0], [-4.91, 12.15]], "repeats_of_its_smallest_cell": 14, "work_function_eV": 5.18, "highest_atoms_Å": "Al 8.59 8.68 -2.24; Al 11.04 5.21 -2.24; Al 13.50 1.74 -2.24; Al 6.14 6.94 -2.23; Al 8.59 3.47 -2.24; Al 11.05 0.00 -2.24; Al 1.23 8.68 -2.24; Al 3.68 5.21 -2.24; Al 6.14 1.74 -2.24; Al 3.68 10.41 -2.24; Al -1.23 6.94 -2.24; Al 1.23 3.47 -2.24; Al 3.68 0.00 -2.24; Al -3.68 10.42 -2.24; Ir 6.14 9.55 -2.31; Ir 8.59 6.08 -2.31; Ir 11.04 2.60 -2.31; Ir 3.68 7.81 -2.31; Ir 6.14 4.34 -2.31; Ir 8.59 0.87 -2.31; Ir -1.23 9.55 -2.31; Ir 1.23 6.08 -2.31; Ir 3.68 2.60 -2.31; Ir 1.23 11.28 -2.31; Ir 11.05 7.81 -2.31; Ir -1.23 4.34 -2.31; Ir 1.23 0.87 -2.31; Ir 8.59 11.28 -2.31; Al 7.36 10.42 0.00; Al 9.82 6.94 0.00; Al 12.27 3.47 0.00; Al 4.91 8.68 0.00; Al 7.36 5.21 0.00; Al 9.82 1.74 0.00; Al 0.00 10.41 0.00; Al 2.45 6.94 0.00; Al 4.91 3.47 0.00; Al 7.36 0.00 0.00; Al -2.45 8.68 0.00; Al 0.00 5.21 0.00; Al 2.45 1.74 0.00; Al 0.00 0.00 0.00; Ir 7.36 7.81 -0.23; Ir 9.82 4.34 -0.23; Ir 12.27 0.87 -0.23; Ir 4.91 6.07 -0.23; Ir 7.36 2.60 -0.23; Ir 4.91 11.28 -0.23; Ir 0.00 7.81 -0.23; Ir 2.46 4.34 -0.23; Ir 4.91 0.87 -0.23; Ir 2.45 9.55 -0.23; Ir -2.45 6.08 -0.23; Ir 0.00 2.60 -0.23; Ir -2.45 11.28 -0.23; Ir 9.82 9.55 -0.23"}, "layers": [{"copies": 1, "per_nm²": 0.6, "each_further_copy_eV": {"rev-vdW-DF2": -1.87, "r²SCAN+rVV10": -2.26, "optB88-vdW": -1.68, "RPBE": -0.14, "range": "2.12 eV, 143% of their mean size (0.58 eV without RPBE)", "signs": "agree"}, "in_rev-vdW-DF2": {"copies_by_their_bonds": {"C to 1 Ir (×4)": 1}, "bonds_to_the_slab_Å": {"C–Ir": "2.23"}, "mean_bader_charge_e": -0.36, "work_function_eV": 4.41, "largest_move_of_a_slab_atom_Å": 0.23, "structure_Å": "C 10.32 4.01 2.15; C 9.44 5.14 2.04; C 8.08 5.29 2.69; C 7.15 4.13 3.05; C 6.86 2.93 2.15; C 7.74 1.80 2.04; C 9.10 1.65 2.69; C 10.03 2.82 3.05"}}, {"copies": 2, "per_nm²": 1.1, "each_further_copy_eV": {"rev-vdW-DF2": -1.62, "r²SCAN+rVV10": -2.01, "optB88-vdW": -1.45, "RPBE": 0.21, "range": "2.22 eV, 168% of their mean size (0.56 eV without RPBE)", "signs": "differ, but only by RPBE's"}, "mean_of_all_copies_eV": {"rev-vdW-DF2": -1.74, "r²SCAN+rVV10": -2.14, "optB88-vdW": -1.56, "RPBE": 0.03}, "in_rev-vdW-DF2": {"copies_by_their_bonds": {"C to 1 Ir (×4)": 2}, "bonds_to_the_slab_Å": {"C–Ir": "2.21 to 2.23"}, "to_the_nearest_other_copy_Å": "3.82", "mean_bader_charge_e": -0.42, "work_function_eV": 3.85, "largest_move_of_a_slab_atom_Å": 0.23, "structure_Å": "C 10.36 9.08 2.12; C 9.54 10.26 2.06; C 8.20 10.47 2.74; C 7.22 9.33 3.07; C 6.87 8.17 2.14; C 7.68 7.00 2.03; C 9.03 6.77 2.69; C 10.04 7.88 3.02; C -0.54 3.05 2.12; C 0.29 1.88 2.06; C 1.63 1.68 2.73; C 2.60 2.82 3.07; C 2.95 3.98 2.14; C 2.12 5.15 2.03; C 0.77 5.37 2.69; C -0.23 4.25 3.02"}}, {"copies": 3, "per_nm²": 1.7, "each_further_copy_eV": {"rev-vdW-DF2": -1.13, "r²SCAN+rVV10": -1.27, "optB88-vdW": -1.18, "RPBE": 0.31, "range": "1.58 eV, 162% of their mean size (0.14 eV without RPBE)", "signs": "differ, but only by RPBE's"}, "mean_of_all_copies_eV": {"rev-vdW-DF2": -1.54, "r²SCAN+rVV10": -1.85, "optB88-vdW": -1.43, "RPBE": 0.12}, "in_rev-vdW-DF2": {"copies_by_their_bonds": {"C to 1 Ir (×4)": 2, "C to 1 Ir (×2)": 1}, "bonds_to_the_slab_Å": {"C–Ir": "2.22"}, "to_the_nearest_other_copy_Å": "4.05 to 4.06", "mean_bader_charge_e": -0.35, "work_function_eV": 3.69, "largest_move_of_a_slab_atom_Å": 0.3, "structure_Å": "C 0.09 1.54 5.00; C -1.01 2.31 5.00; C -1.13 3.67 4.37; C -1.57 3.60 2.89; C -0.72 2.57 2.17; C 0.70 2.68 2.17; C 1.55 1.66 2.90; C 1.44 1.90 4.43; C 6.85 8.12 2.15; C 7.73 6.99 2.04; C 9.08 6.83 2.72; C 10.03 7.99 3.06; C 10.31 9.18 2.15; C 9.42 10.30 2.05; C 8.08 10.46 2.73; C 7.14 9.29 3.08; C -0.50 8.17 2.15; C 0.39 7.05 2.05; C 1.74 6.90 2.74; C 2.67 8.07 3.08; C 2.96 9.24 2.15; C 2.08 10.37 2.04; C 0.73 10.53 2.71; C -0.21 9.36 3.06"}}, {"copies": 4, "per_nm²": 2.2, "each_further_copy_eV": {"rev-vdW-DF2": -1.17, "r²SCAN+rVV10": -1.33, "optB88-vdW": -1.24, "RPBE": 0.34, "range": "1.67 eV, 164% of their mean size (0.16 eV without RPBE)", "signs": "differ, but only by RPBE's"}, "mean_of_all_copies_eV": {"rev-vdW-DF2": -1.45, "r²SCAN+rVV10": -1.72, "optB88-vdW": -1.38, "RPBE": 0.18}, "in_rev-vdW-DF2": {"copies_by_their_bonds": {"C to 1 Ir (×2)": 2, "C to 1 Ir (×4)": 2}, "bonds_to_the_slab_Å": {"C–Ir": "2.21 to 2.22"}, "to_the_nearest_other_copy_Å": "4.06 to 4.07", "mean_bader_charge_e": -0.33, "work_function_eV": 3.58, "largest_move_of_a_slab_atom_Å": 0.31, "structure_Å": "C 7.48 1.51 5.01; C 6.37 2.25 5.00; C 6.23 3.62 4.40; C 5.78 3.56 2.91; C 6.65 2.55 2.17; C 8.07 2.68 2.18; C 8.94 1.67 2.90; C 8.82 1.90 4.44; C 6.85 8.14 2.15; C 7.74 7.02 2.04; C 9.08 6.86 2.74; C 10.04 8.02 3.07; C 10.31 9.21 2.15; C 9.42 10.32 2.05; C 8.08 10.48 2.73; C 7.14 9.32 3.08; C 0.12 1.50 5.00; C -1.00 2.25 5.00; C -1.14 3.61 4.40; C -1.57 3.56 2.91; C -0.71 2.55 2.17; C 0.71 2.68 2.18; C 1.57 1.67 2.90; C 1.46 1.89 4.44; C 2.95 9.23 2.15; C 2.04 10.34 2.04; C 0.70 10.48 2.73; C -0.23 9.31 3.08; C -0.50 8.12 2.15; C 0.40 7.02 2.04; C 1.75 6.87 2.73; C 2.67 8.05 3.08"}}, {"copies": 5, "per_nm²": 2.8, "each_further_copy_eV": {"rev-vdW-DF2": -1.05, "r²SCAN+rVV10": -1.17, "optB88-vdW": -1.41, "RPBE": 0.62, "range": "2.03 eV, 191% of their mean size (0.36 eV without RPBE)", "signs": "differ, but only by RPBE's"}, "mean_of_all_copies_eV": {"rev-vdW-DF2": -1.37, "r²SCAN+rVV10": -1.61, "optB88-vdW": -1.39, "RPBE": 0.27}, "in_rev-vdW-DF2": {"copies_by_their_bonds": {"C to 1 Ir (×2)": 5}, "bonds_to_the_slab_Å": {"C–Ir": "2.20 to 2.23"}, "to_the_nearest_other_copy_Å": "3.30 to 3.66", "mean_bader_charge_e": -0.25, "work_function_eV": 3.87, "largest_move_of_a_slab_atom_Å": 0.25, "structure_Å": "C -0.38 2.02 5.05; C 0.23 3.21 5.05; C 1.42 3.60 4.21; C 1.02 4.13 2.80; C 0.04 3.17 2.15; C 0.43 1.80 2.03; C -0.37 0.76 2.78; C 0.04 0.78 4.28; C 3.85 0.66 5.02; C 4.50 1.83 5.01; C 5.79 2.12 4.29; C 5.58 2.60 2.83; C 4.65 1.64 2.10; C 5.00 0.25 2.12; C 4.07 -0.72 2.83; C 4.27 -0.63 4.37; C 7.07 7.12 5.11; C 7.57 8.37 5.10; C 8.65 8.89 4.20; C 8.15 9.44 2.84; C 7.25 8.41 2.16; C 7.75 7.07 2.05; C 7.03 5.96 2.79; C 7.50 5.95 4.26; C 4.13 9.62 4.74; C 3.60 8.39 4.76; C 2.22 8.02 4.30; C 2.21 7.68 2.78; C 2.95 8.76 2.01; C 2.47 10.11 2.14; C 3.40 11.12 2.80; C 3.43 10.89 4.33; C 11.18 5.91 5.02; C 11.82 7.09 4.99; C 13.09 7.40 4.26; C 12.86 7.85 2.80; C 11.96 6.84 2.08; C 12.34 5.46 2.12; C 11.42 4.49 2.84; C 11.62 4.62 4.37"}}, {"copies": 6, "per_nm²": 3.4, "each_further_copy_eV": {"rev-vdW-DF2": 0.26, "r²SCAN+rVV10": 0.4, "optB88-vdW": 0.06, "RPBE": 2.98, "range": "2.92 eV, 316% of their mean size (0.34 eV without RPBE)", "signs": "agree"}, "mean_of_all_copies_eV": {"rev-vdW-DF2": -1.1, "r²SCAN+rVV10": -1.27, "optB88-vdW": -1.15, "RPBE": 0.72}, "in_rev-vdW-DF2": {"copies_by_their_bonds": {"C to 1 Ir (×2)": 6}, "bonds_to_the_slab_Å": {"C–Ir": "2.19 to 2.24"}, "to_the_nearest_other_copy_Å": "3.31 to 3.37", "mean_bader_charge_e": -0.27, "work_function_eV": 4.13, "largest_move_of_a_slab_atom_Å": 0.32, "structure_Å": "C 9.46 3.98 5.15; C 8.14 3.81 5.22; C 7.35 2.78 4.46; C 7.07 3.10 2.96; C 8.25 2.87 2.00; C 9.32 3.96 1.99; C 10.58 3.78 2.84; C 10.37 3.20 4.26; C 2.10 3.98 5.15; C 0.77 3.81 5.22; C -0.01 2.78 4.46; C -0.29 3.10 2.96; C 0.89 2.87 2.00; C 1.95 3.96 1.99; C 3.22 3.78 2.84; C 3.01 3.20 4.26; C 6.74 7.33 5.23; C 8.06 7.59 5.19; C 9.09 7.13 4.19; C 9.23 7.96 2.89; C 7.87 8.15 2.24; C 6.99 7.04 2.12; C 5.67 7.05 2.85; C 5.90 6.50 4.29; C -0.62 7.33 5.23; C 0.70 7.59 5.19; C 1.72 7.13 4.19; C 1.87 7.96 2.89; C 0.50 8.15 2.24; C -0.37 7.04 2.12; C -1.69 7.05 2.85; C -1.47 6.50 4.29; C 10.62 -1.59 4.87; C 11.94 -1.37 4.86; C 12.63 -0.13 4.38; C 12.85 -0.12 2.85; C 11.61 0.26 2.03; C 10.53 -0.82 1.94; C 9.31 -0.74 2.87; C 9.61 -0.60 4.39; C 3.26 -1.59 4.87; C 4.58 -1.37 4.86; C 5.26 -0.13 4.38; C 5.49 -0.12 2.85; C 4.25 0.26 2.03; C 3.17 -0.82 1.94; C 1.95 -0.74 2.87; C 2.25 -0.60 4.39"}}, {"copies": 7, "per_nm²": 3.9, "each_further_copy_eV": {"rev-vdW-DF2": 1.81, "r²SCAN+rVV10": 1.2, "optB88-vdW": 1.83, "RPBE": 5.63, "range": "4.43 eV, 169% of their mean size (0.63 eV without RPBE)", "signs": "agree"}, "mean_of_all_copies_eV": {"rev-vdW-DF2": -0.68, "r²SCAN+rVV10": -0.92, "optB88-vdW": -0.72, "RPBE": 1.42}, "in_rev-vdW-DF2": {"copies_by_their_bonds": {"C to 1 Ir (×2)": 7}, "bonds_to_the_slab_Å": {"C–Ir": "2.17 to 2.28"}, "to_the_nearest_other_copy_Å": "3.07 to 3.26", "mean_bader_charge_e": -0.28, "work_function_eV": 3.73, "largest_move_of_a_slab_atom_Å": 0.37, "structure_Å": "C -2.13 11.06 5.16; C -3.34 11.63 5.04; C -3.64 12.81 4.16; C -3.96 12.47 2.69; C -2.95 11.52 2.13; C -1.57 11.87 2.12; C -0.66 11.07 3.00; C -0.87 11.51 4.49; C 3.29 3.90 5.26; C 2.00 3.57 5.24; C 0.94 4.24 4.41; C 0.70 3.72 2.96; C 2.02 3.60 2.22; C 2.81 4.78 2.22; C 4.14 4.76 2.94; C 3.95 5.00 4.46; C 3.88 10.40 5.03; C 3.68 9.08 5.06; C 2.65 8.36 4.26; C 3.08 7.90 2.85; C 3.44 9.06 1.97; C 2.64 10.24 2.05; C 3.32 11.43 2.68; C 3.14 11.42 4.22; C 7.01 8.87 5.21; C 8.24 9.40 5.27; C 9.39 8.79 4.55; C 9.76 9.36 3.17; C 8.77 9.20 2.00; C 7.91 7.95 1.97; C 6.63 7.96 2.82; C 6.69 7.69 4.35; C 12.46 2.43 4.93; C 12.45 1.11 5.16; C 11.49 0.17 4.51; C 12.01 -0.41 3.18; C 12.42 0.68 2.21; C 11.49 1.73 1.92; C 11.84 3.08 2.51; C 11.49 3.12 4.02; C 8.35 3.31 5.16; C 7.41 2.36 5.27; C 6.12 2.36 4.49; C 6.14 1.78 3.05; C 7.30 2.33 2.26; C 7.39 3.75 2.07; C 8.55 4.40 2.78; C 8.25 4.53 4.30; C -0.86 6.81 5.25; C -2.00 6.12 5.15; C -3.16 6.64 4.35; C -3.28 6.37 2.83; C -2.02 6.38 1.96; C -1.18 7.64 1.93; C -0.12 7.76 3.01; C -0.62 8.05 4.46"}}, {"copies": 8, "per_nm²": 4.5, "each_further_copy_eV": {"rev-vdW-DF2": 7.72, "r²SCAN+rVV10": 7.19, "optB88-vdW": 7.91, "RPBE": 12.06, "range": "4.87 eV, 56% of their mean size (0.72 eV without RPBE)", "signs": "agree"}, "mean_of_all_copies_eV": {"rev-vdW-DF2": 0.37, "r²SCAN+rVV10": 0.09, "optB88-vdW": 0.36, "RPBE": 2.75}, "in_rev-vdW-DF2": {"copies_by_their_bonds": {"C to 1 Ir (×2)": 6, "C to 1 Al and 1 Ir; C to 1 Ir": 2}, "bonds_to_the_slab_Å": {"C–Al": "2.48", "C–Ir": "2.18 to 2.32"}, "to_the_nearest_other_copy_Å": "2.84 to 3.00", "mean_bader_charge_e": -0.3, "work_function_eV": 3.33, "largest_move_of_a_slab_atom_Å": 0.44, "structure_Å": "C 1.20 7.57 5.08; C 0.48 6.47 4.91; C -0.81 6.43 4.16; C -0.86 6.06 2.65; C 0.17 6.87 1.91; C 0.11 8.28 2.10; C 1.18 8.98 2.89; C 0.91 8.88 4.42; C 13.80 1.82 5.61; C 13.16 0.72 5.20; C 13.46 -0.13 4.00; C 13.49 0.35 2.53; C 14.51 1.40 2.14; C 14.13 2.74 2.44; C 14.67 3.38 3.73; C 14.97 2.44 4.91; C 8.57 7.57 5.08; C 7.84 6.47 4.91; C 6.56 6.43 4.16; C 6.51 6.06 2.65; C 7.54 6.87 1.91; C 7.47 8.28 2.10; C 8.54 8.98 2.89; C 8.28 8.88 4.42; C 6.44 1.82 5.61; C 5.80 0.72 5.20; C 6.09 -0.13 4.00; C 6.13 0.35 2.53; C 7.15 1.40 2.14; C 6.76 2.74 2.44; C 7.30 3.38 3.73; C 7.60 2.44 4.91; C 3.13 3.47 5.15; C 3.05 4.81 5.20; C 3.72 5.67 4.19; C 3.06 6.15 2.89; C 2.56 5.00 2.06; C 3.52 3.96 1.83; C 3.25 2.71 2.61; C 3.83 2.75 4.04; C 5.37 10.59 5.49; C 5.02 9.36 5.12; C 4.01 9.12 4.04; C 4.45 8.99 2.56; C 5.17 10.22 2.05; C 4.43 11.41 2.32; C 5.03 12.23 3.43; C 4.76 11.83 4.91; C 10.50 3.47 5.15; C 10.41 4.81 5.20; C 11.08 5.67 4.19; C 10.42 6.15 2.89; C 9.92 5.00 2.06; C 10.88 3.96 1.83; C 10.61 2.71 2.61; C 11.19 2.75 4.04; C -1.99 10.59 5.49; C -2.34 9.36 5.12; C -3.35 9.12 4.04; C -2.91 8.99 2.56; C -2.20 10.22 2.05; C -2.93 11.41 2.32; C -2.33 12.23 3.43; C -2.60 11.83 4.91"}}], "denser_layers": "The search stopped once further copies bound over 3.5 eV more weakly than a lone one on PET-MAD. Beyond 6 in the cell further copies are unbound against cod(g) in every method, so those rows are forced packings. A real layer may saturate well before that.", "whether_the_methods_agree_on_further_copies": {"margin_eV": 0.05, "on_each_member's_sign": {"agree": 4, "disagree": 4}, "on_each_pair's_order": {"agree": 24, "disagree": 2, "too_close_to_tell": 2}}, "run_times": ["a search for a fragment's layers with the learned potential PET-MAD (292 atoms): 10,558 s on 16 vCPUs (AMD EPYC).", "anneals by molecular dynamics, and relaxations with a learned potential, and not DFT, 8 runs (132 to 272 atoms): 113 to 173 s each on one shared H100.", "relaxations with a learned potential, and not DFT, 8 runs (132 to 272 atoms): 2 to 4 s each on one shared H100.", "rev-vdW-DF2 relaxation of a slab in our DFT code, 25 runs (112 to 272 atoms): 81 to 832 s each on 16 vCPUs (AMD EPYC, Intel Xeon).", "rev-vdW-DF2 single point on a slab in our DFT code, with a search for lower electronic states, 10 runs (112 to 272 atoms): 55 to 864 s each on 16 vCPUs (AMD EPYC).", "r²SCAN+rVV10 single point on a slab in our DFT code, with a search for lower electronic states, 9 runs (112 to 272 atoms): 177 to 376 s each on 16 vCPUs (AMD EPYC).", "optB88-vdW single point on a slab in our DFT code, with a search for lower electronic states, 9 runs (112 to 272 atoms): 58 to 96 s each on 16 vCPUs (AMD EPYC).", "RPBE single point on a slab in our DFT code, with a search for lower electronic states, 9 runs (112 to 272 atoms): 41 to 95 s each on 16 vCPUs (AMD EPYC)."]}